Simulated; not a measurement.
{"subject": "A step of wet etching: the Si–C bond of SiF₃–C₆H₅, attacked in water by HF₂⁻, with 3 further water molecules", "context": "The cluster is a free molecule that stands for one site of a low-k film, as made or after a plasma, with no lattice to hold it. The etchant is met in buffered and dilute HF. Clusters and etchants are crossed systematically, so this needn't be a workable etch, and one step's rate isn't a film's etch rate.", "cluster_smiles": "F[Si:1](F)(F)[c:2]1ccccc1", "etchant_smiles": "[F-:3].F", "numbered_atoms": "1 is the centre, 2 leaves it, and 3 or an atom like it attacks. Protons on N, O, S and halogens are free to move, so the names are of the starting forms.", "total_charge": -1, "method": {"search": "A learned potential (OrbMol-v2), with a correction for the solvent that we fitted to DFT, searched at random for the complexes, intermediates and saddles, with protons passing directly or by way of the other molecules. It kept only paths on which the named etchant breaks the named bond, though a water may bind the centre too, and which leave the cluster's other bonds whole. So an attack by another of the molecules, on another bond or on a capping group may be faster. Most of that search ran on a quicker network that we taught to copy the potential, which then refined the lowest. All structures are closed shells, so no path by way of radicals, or of the solid's own electrons and holes, was searched.", "structures_and_vibrations": "B3LYP-D4 in PySCF, in a C-PCM continuum of water with SMD's radii (but at least 2 Å for metals), then converged the lowest candidates, followed each saddle downhill to both its ends by relaxations in short steps, and gave the vibrations, by differences of its forces. Its basis is def2-SVP on H to F, and def2-TZVP on heavier atoms without the main groups' f functions, with diffuse functions on N, chalcogens and halogens. Every structure, vibration and energy here is from DFT or beyond. ", "energies": "Final energies are single points by PySCF, in the def2-TZVPD basis with density fitting, in SMD's continuum of water at 25 °C, with SMD18's radii for Br and I and at least 2 Å for each metal. Elements past Kr have def2's scalar-relativistic core potentials, and there is no other relativity, no spin–orbit coupling and no counterpoise correction. The second continuum is C-PCM, with 1.2 times the van der Waals radii (1.32 Å for H, and at least 2.4 Å for metals) and no surface tensions. The values in a vacuum are on the same structures. There most ions with two or more negative charges don't bind their last electrons, which only the basis holds in. CCSD(T) is a composite estimate of its basis limit in a vacuum, with ωB97M-V's solvation energy added: Hartree–Fock in quadruple zeta, MP2's correlation extrapolated from triple and quadruple zeta (both by PySCF), and Psi4's DLPNO-CCSD(T) less its local MP2 in triple zeta, with its normal cut-offs, but for a tight one on pairs and looser ones on triples. The bases are jun-cc-pV(n+d)Z for H, B to F and Al to Cl, cc-pwCVnZ for the d block, and aug-cc-pwCVnZ less its highest diffuse shell for the heavier p block, with core potentials from Cu on. The d block's outer cores and the heavier p block's d shells are correlated, and other cores are frozen. On 14 small reactions of ours, the local approximation was 0.014 eV (0.6% of their mean size) from canonical CCSD(T) on average, and at most 0.04 eV (3%), and bound every complex a little too weakly.", "charges_and_bond_orders": "Charges, Wiberg's bond orders (both in intrinsic atomic orbitals) and frontier levels are ωB97M-V's in SMD. Atoms are numbered by their lines in that point's own structure, and angles are in degrees.", "free_energies": "A free energy adds to each method's energy the zero-point and thermal terms of a rigid rotor and harmonic oscillator, with Grimme's free-rotor entropy for soft modes, at 1 mol/L. Each state is the lowest arrangement that was found for it, with no symmetry number or entropy of conformers, so values are for one bond. Changes of conformer and of hydrogen bonds, the moves of protons away from an intermediate's centre or within the reactants' and products' complexes, and a metal's uptake of water are all taken to be fast.", "barriers_and_rates": "The barrier is the largest rise in free energy along the path, from the separate reactants, their complex, or any intermediate that is reached before that rise's top. B3LYP-D4, with estimated thermal terms, judges which minima off the path are so reached. But where such a minimum seemed deep enough to raise the barrier, and its way in lay within about 30 kJ/mol of that top, ωB97M-V at 25 °C settles it for all methods. Every method's barrier is along the path that is lowest by ωB97M-V, which needn't be its own lowest. Rates are Eyring's, with no tunnelling or recrossing. The continuum is that of pure water at 25 °C at every temperature, which is a rough stand-in for a hot or concentrated bath, and its own entropy is counted in the energy. Bringing molecules together costs a gas's entropy here, so a barrier from the separate reactants probably grows too fast with temperature, by roughly 15 kJ/mol in 100 K, and these rates give no reliable activation energy."}, "known_errors": "These calculations missed their check against measurements, in every method. On 31 measured rates of molecules in water, ωB97M-V's barriers are 13 kJ/mol (17%) off on average, which is over a hundredfold in rate. It orders 49 of 53 clearly different pairs of molecules' rates rightly, but its differences are about as far off as the measured ones are large. Against 19 etch rates of Si, Ge and their compounds, each taken as one site's barrier, it's 27 kJ/mol (30%) off, and orders only 16 of 21 clear pairs rightly, so it doesn't predict selectivities. Its 22 activation energies are 30 kJ/mol (51%) too low on average. No molecule tested an oxidation, fluoride's attack on Si, or any bond of Si or Ge but Si–O, and nothing tested HfO₂, ZrO₂, a low-k film or any III–V compound but AlN. In our own tests, three new searches in place of the one, with an earlier and less thorough way of following them up, moved 102 barriers by 4 kJ/mol (6%) on average, 13 of them by over 10, and by at most 26. Converging and vibrating the structures again in a triple-zeta basis on every atom moved 21 smaller cases' barriers by 1.2 kJ/mol (1.4%) on average, and by at most 4. The forces leave out the grid's response. Adding it, on a finer grid, moved 34 structures' free energies by 0.3 kJ/mol on average (0.4% of a typical barrier), and by at most 3.", "separate_reactants": {"about": "The zero of every level is the cluster alone at 1 mol/L, and the etchant together with its waters at 1 mol/L, each in the continuum. The etchant's waters are arranged as in a further search, for forms with fewer hydrogen bonds, whose softer vibrations lower the free energy. ", "cluster": {"centre": "Si2", "centre's_charge": 2.03, "centre's_neighbours": [{"atoms": "Si2–C5", "group": "C(C)(C), which leaves", "length_ang": 1.817, "bond_order": 0.8, "charge": -0.51}, {"atoms": "Si2–F1", "group": "F", "length_ang": 1.599, "bond_order": 0.66, "charge": -0.57, "hydrogen_bonds_accepted": 0, "angle_from_the_leaving_atom": 114}, {"atoms": "Si2–F3", "group": "F", "length_ang": 1.595, "bond_order": 0.66, "charge": -0.57, "hydrogen_bonds_accepted": 0, "angle_from_the_leaving_atom": 113}, {"atoms": "Si2–F4", "group": "F", "length_ang": 1.596, "bond_order": 0.66, "charge": -0.57, "hydrogen_bonds_accepted": 0, "angle_from_the_leaving_atom": 113}], "highest_filled_eV": -9.658, "lowest_empty_eV": 0.837, "imaginary_modes_counted_as_real_per_cm": ["10i"]}, "etchant_with_its_waters": {"molecules": "HF₂⁻ + 3 H₂O", "highest_filled_eV": -11.33, "imaginary_modes_counted_as_real_per_cm": ["52i"]}}, "mechanism": "associative: the centre takes a new group, and the bond breaks afterwards", "lowest_path_found": [{"point": "the reactants' complex", "molecules": "SiC₆H₅F₃ + HF₂⁻ + 3 H₂O", "free_energy_at_25_C_kJ_per_mol": {"ωB97M-V": 34.1, "PBE0-D3(BJ)": 36.3, "r²SCAN-D4": 28.3, "LC-ωPBE-D3(BJ)": 38.7, "ωB97M-V in C-PCM": 36.8}, "energy_without_thermal_terms_by_ωB97M-V_kJ_per_mol": -31.5, "centre": "Si2", "centre's_charge": 2.01, "centre's_neighbours": [{"atoms": "Si2–C5", "group": "C(C)(C), which leaves", "length_ang": 1.819, "bond_order": 0.79, "charge": -0.49}, {"atoms": "Si2–F1", "group": "F", "length_ang": 1.607, "bond_order": 0.64, "charge": -0.58, "hydrogen_bonds_accepted": 0, "angle_from_the_leaving_atom": 111}, {"atoms": "Si2–F3", "group": "F", "length_ang": 1.595, "bond_order": 0.66, "charge": -0.57, "hydrogen_bonds_accepted": 0, "angle_from_the_leaving_atom": 115}, {"atoms": "Si2–F4", "group": "F", "length_ang": 1.593, "bond_order": 0.66, "charge": -0.57, "hydrogen_bonds_accepted": 0, "angle_from_the_leaving_atom": 115}]}, {"point": "held point 1", "what": "No lower saddle was found for this part, in which Si2–F12 forms. In its place this is the structure relaxed with Si2–F12 held apart, from which DFT falls to the bonded side when it's let go.", "force_left_on_that_bond_eV_per_ang": 0.06, "free_energy_at_25_C_kJ_per_mol": {"ωB97M-V": 39.5, "PBE0-D3(BJ)": 40.7, "r²SCAN-D4": 34.0, "LC-ωPBE-D3(BJ)": 43.4, "ωB97M-V in C-PCM": 43.0}, "energy_without_thermal_terms_by_ωB97M-V_kJ_per_mol": -30.4, "centre": "Si2", "centre's_charge": 2.02, "centre's_neighbours": [{"atoms": "Si2–C5", "group": "C(C)(C), which leaves", "length_ang": 1.82, "bond_order": 0.8, "charge": -0.49}, {"atoms": "Si2–F1", "group": "F", "length_ang": 1.603, "bond_order": 0.65, "charge": -0.57, "hydrogen_bonds_accepted": 0, "angle_from_the_leaving_atom": 112}, {"atoms": "Si2–F3", "group": "F", "length_ang": 1.594, "bond_order": 0.66, "charge": -0.57, "hydrogen_bonds_accepted": 0, "angle_from_the_leaving_atom": 115}, {"atoms": "Si2–F4", "group": "F", "length_ang": 1.593, "bond_order": 0.66, "charge": -0.57, "hydrogen_bonds_accepted": 0, "angle_from_the_leaving_atom": 113}, {"atoms": "Si2–F12", "group": "F", "length_ang": 3.278, "bond_order": 0, "charge": -0.64, "hydrogen_bonds_accepted": 3, "angle_from_the_leaving_atom": 80}]}, {"point": "intermediate 1", "what": "an adduct", "molecules": "SiC₆H₅F₄⁻ + HF + 3 H₂O", "free_energy_at_25_C_kJ_per_mol": {"ωB97M-V": -2.6, "PBE0-D3(BJ)": 0.8, "r²SCAN-D4": -8.2, "LC-ωPBE-D3(BJ)": 1.6, "ωB97M-V in C-PCM": -1.9}, "energy_without_thermal_terms_by_ωB97M-V_kJ_per_mol": -83.6, "centre": "Si2", "centre's_charge": 1.95, "centre's_neighbours": [{"atoms": "Si2–C5", "group": "C(C)(C), which leaves", "length_ang": 1.871, "bond_order": 0.73, "charge": -0.45}, {"atoms": "Si2–F1", "group": "F", "length_ang": 1.741, "bond_order": 0.47, "charge": -0.62, "hydrogen_bonds_accepted": 1, "angle_from_the_leaving_atom": 93}, {"atoms": "Si2–F3", "group": "F", "length_ang": 1.645, "bond_order": 0.6, "charge": -0.6, "hydrogen_bonds_accepted": 0, "angle_from_the_leaving_atom": 122}, {"atoms": "Si2–F4", "group": "F", "length_ang": 1.646, "bond_order": 0.6, "charge": -0.6, "hydrogen_bonds_accepted": 0, "angle_from_the_leaving_atom": 120}, {"atoms": "Si2–F11", "group": "F", "length_ang": 1.699, "bond_order": 0.51, "charge": -0.65, "hydrogen_bonds_accepted": 0, "angle_from_the_leaving_atom": 94}]}, {"point": "saddle 1", "what": "Between the two ends of its descents, Si2–F11 forms and H21 moves from F11 to O14.", "unstable_mode_per_cm": "93i", "that_mode_mostly_changes": ["Si2–F11"], "free_energy_at_25_C_kJ_per_mol": {"ωB97M-V": 21.4, "PBE0-D3(BJ)": 31.7, "r²SCAN-D4": 16.7, "LC-ωPBE-D3(BJ)": 30.6, "ωB97M-V in C-PCM": 22.3}, "energy_without_thermal_terms_by_ωB97M-V_kJ_per_mol": -57.1, "centre": "Si2", "centre's_charge": 1.92, "centre's_neighbours": [{"atoms": "Si2–C5", "group": "C(C)(C), which leaves", "length_ang": 1.909, "bond_order": 0.7, "charge": -0.41}, {"atoms": "Si2–F1", "group": "F", "length_ang": 1.676, "bond_order": 0.56, "charge": -0.62, "hydrogen_bonds_accepted": 0, "angle_from_the_leaving_atom": 160}, {"atoms": "Si2–F3", "group": "F", "length_ang": 1.692, "bond_order": 0.52, "charge": -0.64, "hydrogen_bonds_accepted": 0, "angle_from_the_leaving_atom": 92}, {"atoms": "Si2–F4", "group": "F", "length_ang": 1.659, "bond_order": 0.55, "charge": -0.63, "hydrogen_bonds_accepted": 0, "angle_from_the_leaving_atom": 102}, {"atoms": "Si2–F11", "group": "FH", "length_ang": 2.402, "bond_order": 0.14, "charge": -0.57, "hydrogen_bonds_accepted": 0, "angle_from_the_leaving_atom": 82}, {"atoms": "Si2–F12", "group": "F", "length_ang": 1.726, "bond_order": 0.48, "charge": -0.62, "hydrogen_bonds_accepted": 1, "angle_from_the_leaving_atom": 91}], "other_changing_bonds": [{"atoms": "F11–H21", "length_ang": 1.073, "bond_order": 0.48}, {"atoms": "O14–H21", "length_ang": 1.296, "bond_order": 0.35}]}, {"point": "intermediate 2", "what": "an adduct", "molecules": "SiC₆H₅F₅²⁻ + H₃O⁺ + 2 H₂O", "free_energy_at_25_C_kJ_per_mol": {"ωB97M-V": 9.5, "PBE0-D3(BJ)": 20.4, "r²SCAN-D4": 3.4, "LC-ωPBE-D3(BJ)": 16.5, "ωB97M-V in C-PCM": 18.4}, "energy_without_thermal_terms_by_ωB97M-V_kJ_per_mol": -80.2, "centre": "Si2", "centre's_charge": 1.9, "centre's_neighbours": [{"atoms": "Si2–C5", "group": "C(C)(C), which leaves", "length_ang": 1.933, "bond_order": 0.65, "charge": -0.4}, {"atoms": "Si2–F1", "group": "F", "length_ang": 1.761, "bond_order": 0.44, "charge": -0.62, "hydrogen_bonds_accepted": 1, "angle_from_the_leaving_atom": 92}, {"atoms": "Si2–F3", "group": "F", "length_ang": 1.802, "bond_order": 0.41, "charge": -0.61, "hydrogen_bonds_accepted": 1, "angle_from_the_leaving_atom": 90}, {"atoms": "Si2–F4", "group": "F", "length_ang": 1.714, "bond_order": 0.49, "charge": -0.66, "hydrogen_bonds_accepted": 0, "angle_from_the_leaving_atom": 93}, {"atoms": "Si2–F11", "group": "F", "length_ang": 1.715, "bond_order": 0.51, "charge": -0.66, "hydrogen_bonds_accepted": 0, "angle_from_the_leaving_atom": 177}, {"atoms": "Si2–F12", "group": "F", "length_ang": 1.715, "bond_order": 0.49, "charge": -0.66, "hydrogen_bonds_accepted": 0, "angle_from_the_leaving_atom": 93}]}, {"point": "saddle 2", "what": "Between the two ends of its descents, Si2–C5 breaks and H21 moves from O14 to C5.", "unstable_mode_per_cm": "1252i", "that_mode_mostly_changes": ["O14–H21", "C5–H21"], "free_energy_at_25_C_kJ_per_mol": {"ωB97M-V": 83.0, "PBE0-D3(BJ)": 88.9, "r²SCAN-D4": 60.4, "LC-ωPBE-D3(BJ)": 94.3, "ωB97M-V in C-PCM": 84.1}, "energy_without_thermal_terms_by_ωB97M-V_kJ_per_mol": 7.0, "centre": "Si2", "centre's_charge": 1.96, "centre's_neighbours": [{"atoms": "Si2–C5", "group": "CH(C)(C), which leaves", "length_ang": 2.137, "bond_order": 0.41, "charge": -0.47}, {"atoms": "Si2–F1", "group": "F", "length_ang": 1.701, "bond_order": 0.52, "charge": -0.65, "hydrogen_bonds_accepted": 0, "angle_from_the_leaving_atom": 179}, {"atoms": "Si2–F3", "group": "F", "length_ang": 1.727, "bond_order": 0.47, "charge": -0.62, "hydrogen_bonds_accepted": 1, "angle_from_the_leaving_atom": 90}, {"atoms": "Si2–F4", "group": "F", "length_ang": 1.712, "bond_order": 0.49, "charge": -0.65, "hydrogen_bonds_accepted": 0, "angle_from_the_leaving_atom": 91}, {"atoms": "Si2–F11", "group": "F", "length_ang": 1.699, "bond_order": 0.51, "charge": -0.65, "hydrogen_bonds_accepted": 0, "angle_from_the_leaving_atom": 88}, {"atoms": "Si2–F12", "group": "F", "length_ang": 1.696, "bond_order": 0.51, "charge": -0.65, "hydrogen_bonds_accepted": 0, "angle_from_the_leaving_atom": 89}], "other_changing_bonds": [{"atoms": "C5–H21", "length_ang": 1.367, "bond_order": 0.4}, {"atoms": "O14–H21", "length_ang": 1.268, "bond_order": 0.38}]}, {"point": "the products' complex", "molecules": "SiHOF₄⁻ + C₆H₆ + HF + 2 H₂O", "free_energy_at_25_C_kJ_per_mol": {"ωB97M-V": -102.7, "PBE0-D3(BJ)": -92.4, "r²SCAN-D4": -109.3, "LC-ωPBE-D3(BJ)": -95.1, "ωB97M-V in C-PCM": -104.6}, "energy_without_thermal_terms_by_ωB97M-V_kJ_per_mol": -182.3, "centre": "Si2", "centre's_charge": 2.06, "centre's_neighbours": [{"atoms": "Si2–C5", "group": "CH(C)(C), which leaves", "length_ang": 4.83, "bond_order": 0, "charge": -0.19}, {"atoms": "Si2–F1", "group": "F", "length_ang": 1.637, "bond_order": 0.59, "charge": -0.6, "hydrogen_bonds_accepted": 0}, {"atoms": "Si2–F3", "group": "F", "length_ang": 1.691, "bond_order": 0.52, "charge": -0.65, "hydrogen_bonds_accepted": 0}, {"atoms": "Si2–F4", "group": "F", "length_ang": 1.687, "bond_order": 0.52, "charge": -0.65, "hydrogen_bonds_accepted": 0}, {"atoms": "Si2–F11", "group": "F", "length_ang": 1.637, "bond_order": 0.59, "charge": -0.6, "hydrogen_bonds_accepted": 0}, {"atoms": "Si2–O14", "group": "OH", "length_ang": 1.666, "bond_order": 0.67, "charge": -0.84, "hydrogen_bonds_accepted": 1}]}], "barrier": {"at_25_C_kJ_per_mol": {"ωB97M-V": 85.6, "PBE0-D3(BJ)": 88.9, "r²SCAN-D4": 68.6, "LC-ωPBE-D3(BJ)": 94.3, "ωB97M-V in C-PCM": 86.0}, "range_over_the_methods_kJ_per_mol": 25.7, "that_range_as_percent_of_ωB97M-V's_barrier": 30, "by_ωB97M-V_it_runs": "from intermediate 1 to saddle 2", "its_parts_by_ωB97M-V_kJ_per_mol": {"energy_in_a_vacuum": 178.4, "the_continuum": -87.9, "zero_point_energy": -9.4, "thermal_enthalpy": -2.3, "minus_T_times_entropy": 6.7}, "the_same_rise_by_the_structures'_B3LYP-D4_kJ_per_mol": 91.3}, "rates": [{"celsius": 25, "barrier_by_ωB97M-V_kJ_per_mol": 85.6, "log10_of_the_rate_per_second_with_1_mol_per_L_of_etchant": {"ωB97M-V": -2.2, "PBE0-D3(BJ)": -2.8, "r²SCAN-D4": 0.8, "LC-ωPBE-D3(BJ)": -3.7, "ωB97M-V in C-PCM": -2.3}, "log10_of_the_dilute_rate_constant_from_the_separate_reactants_by_ωB97M-V_L_per_mol_s": -1.7}, {"celsius": 80, "barrier_by_ωB97M-V_kJ_per_mol": 96.4, "log10_of_the_rate_per_second_with_1_mol_per_L_of_etchant": {"ωB97M-V": -1.4, "PBE0-D3(BJ)": -2.3, "r²SCAN-D4": 2.0, "LC-ωPBE-D3(BJ)": -3.1, "ωB97M-V in C-PCM": -1.6}}], "other_minima": [{"point": "intermediate 3", "what": "an adduct", "molecules": "SiC₆H₇OF₄⁻ + HF + 2 H₂O", "free_energy_at_25_C_kJ_per_mol": {"ωB97M-V": 13.9, "PBE0-D3(BJ)": 26.2, "r²SCAN-D4": 10.8, "LC-ωPBE-D3(BJ)": 20.5, "ωB97M-V in C-PCM": 14.8}, "energy_without_thermal_terms_by_ωB97M-V_kJ_per_mol": -73.5, "centre": "Si2", "centre's_charge": 1.89, "centre's_neighbours": [{"atoms": "Si2–C5", "group": "C(C)(C), which leaves", "length_ang": 1.916, "bond_order": 0.67, "charge": -0.41}, {"atoms": "Si2–F1", "group": "F", "length_ang": 1.702, "bond_order": 0.52, "charge": -0.64, "hydrogen_bonds_accepted": 0, "angle_from_the_leaving_atom": 170}, {"atoms": "Si2–F3", "group": "F", "length_ang": 1.704, "bond_order": 0.5, "charge": -0.65, "hydrogen_bonds_accepted": 0, "angle_from_the_leaving_atom": 93}, {"atoms": "Si2–F4", "group": "F", "length_ang": 1.686, "bond_order": 0.53, "charge": -0.64, "hydrogen_bonds_accepted": 0, "angle_from_the_leaving_atom": 97}, {"atoms": "Si2–F12", "group": "F", "length_ang": 1.744, "bond_order": 0.46, "charge": -0.62, "hydrogen_bonds_accepted": 1, "angle_from_the_leaving_atom": 92}, {"atoms": "Si2–O14", "group": "OH₂", "length_ang": 2.04, "bond_order": 0.31, "charge": -0.7, "hydrogen_bonds_accepted": 0, "angle_from_the_leaving_atom": 89}]}], "net_reaction": {"about": "That bond's reaction with the neutral reagent, between separate molecules in the continuum with no explicit water, each at 1 mol/L but for water, which is pure. Against eight measured equilibria, ωB97M-V's net reactions are 28 kJ/mol (109%) too favourable for the four in which HF replaces a borate's OH, and 6 (47%) off on average for the rest. Against the NBS tables (Wagman et al., J. Phys. Chem. Ref. Data 11, Suppl. 2, 1982), ωB97M-V in SMD hydrates a lone HF 14 kJ/mol (43%) too weakly, and a water 4 kJ/mol (16%) too strongly, which by itself makes the side with HF too high.", "smiles": "F + F[Si](F)(F)c1ccccc1 >> F[Si](F)(F)F + c1ccccc1", "free_energy_at_25_C_kJ_per_mol": {"ωB97M-V": -112.1, "PBE0-D3(BJ)": -104.6, "r²SCAN-D4": -117.7, "LC-ωPBE-D3(BJ)": -104.5, "CCSD(T)": -116.5, "ωB97M-V in C-PCM": -114.3}, "energy_without_thermal_terms_by_ωB97M-V_kJ_per_mol": -108.5}, "other_saddles_or_held_points": {"about": "These are the structures' own B3LYP-D4 energies, with no thermal terms, above the reactants' complex. None is on the paths above.", "list": [{"between": ["intermediate 3", "intermediate 1"], "is_a_saddle": true, "energy_kJ_per_mol": -14.6, "changing_bonds_ang": ["Si–O 2.82"]}, {"between": ["the products' complex", "intermediate 3"], "is_a_saddle": true, "energy_kJ_per_mol": 73.0, "changing_bonds_ang": ["Si–C 2.12", "C–H 1.33", "F–H 1.56", "F–H 1.24"]}]}, "starts_in_the_search": 5443, "series": ["SiF₃ bound to an organic group, in which what changes is the group that leaves", "SiF₃–C₆H₅ with each etchant"], "structures_ang": {"the separate cluster": ["F 2.816 1.051 -1.560", "Si 1.429 1.642 -1.027", "F 0.762 2.333 -2.300", "F 1.844 2.816 -0.029", "C 0.343 0.411 -0.250", "C 0.464 0.122 1.125", "C -0.360 -0.838 1.716", "C -1.310 -1.516 0.944", "C -1.439 -1.237 -0.421", "C -0.618 -0.278 -1.019", "H 1.200 0.648 1.739", "H -0.262 -1.056 2.782", "H -1.954 -2.266 1.409", "H -2.183 -1.766 -1.022", "H -0.730 -0.066 -2.085"], "the reactants' complex": ["F 1.801 -0.075 -3.211", "Si 0.614 -0.428 -2.187", "F 1.216 -1.655 -1.366", "F -0.552 -0.962 -3.132", "C 0.173 1.028 -1.188", "C -1.077 1.660 -1.331", "C -1.391 2.779 -0.557", "C -0.464 3.274 0.368", "C 0.783 2.655 0.514", "C 1.103 1.538 -0.261", "F -1.015 -3.692 0.010", "F -1.553 -1.527 -0.478", "O -1.265 -0.139 1.773", "O 1.333 -1.034 2.377", "O 1.290 -3.665 1.358", "H -1.810 1.276 -2.043", "H -2.364 3.264 -0.671", "H -0.714 4.146 0.977", "H 1.506 3.042 1.236", "H 2.078 1.062 -0.133", "H -1.282 -2.621 -0.242", "H -1.395 -0.597 0.906", "H -1.237 0.804 1.553", "H 1.335 -1.948 2.015", "H 0.434 -0.692 2.174", "H 1.999 -3.784 0.708", "H 0.455 -3.711 0.833"], "held point 1": ["F 0.737 -3.026 2.603", "Si -0.129 -1.949 1.793", "F -1.027 -2.847 0.828", "F -1.088 -1.298 2.885", "C 0.925 -0.734 0.940", "C 1.005 0.596 1.396", "C 1.863 1.504 0.770", "C 2.648 1.092 -0.313", "C 2.571 -0.226 -0.778", "C 1.714 -1.136 -0.157", "F -4.161 -1.265 1.369", "F -2.422 -0.115 0.333", "O -0.114 1.608 -2.330", "O -1.699 2.436 -0.111", "O -1.305 -0.838 -1.928", "H 0.398 0.928 2.241", "H 1.918 2.534 1.127", "H 3.321 1.803 -0.799", "H 3.181 -0.545 -1.627", "H 1.665 -2.163 -0.529", "H -2.004 1.532 0.132", "H -3.389 -0.758 0.914", "H 0.788 1.517 -1.986", "H -1.114 2.271 -0.881", "H -0.500 0.700 -2.248", "H -2.015 -0.997 -2.567", "H -1.767 -0.624 -1.075"], "intermediate 1": ["F -1.240 2.271 1.293", "Si -2.556 1.456 0.497", "F -3.426 1.689 1.873", "F -2.535 2.662 -0.623", "C -1.541 -0.092 0.223", "C -1.665 -0.830 -0.973", "C -0.891 -1.973 -1.203", "C 0.006 -2.420 -0.226", "C 0.132 -1.711 0.973", "C -0.623 -0.554 1.186", "F -3.947 0.824 -0.247", "F 2.764 1.070 1.610", "O 1.234 2.290 0.239", "O 1.334 0.604 -1.859", "O 3.244 -0.772 -0.401", "H -2.371 -0.507 -1.741", "H -0.993 -2.519 -2.145", "H 0.605 -3.318 -0.400", "H 0.828 -2.055 1.742", "H -0.493 -0.003 2.120", "H 2.076 1.619 1.043", "H 0.328 2.291 0.626", "H 1.180 1.726 -0.582", "H 2.011 0.031 -1.423", "H 0.522 0.070 -1.852", "H 2.879 -1.634 -0.149", "H 3.138 -0.214 0.399"], "saddle 1": ["F -0.664 -1.445 -3.584", "Si -0.973 -0.368 -2.338", "F -0.270 0.828 -3.306", "F -2.544 -0.006 -2.731", "C -0.718 0.660 -0.750", "C -1.504 0.417 0.395", "C -1.391 1.200 1.549", "C -0.475 2.256 1.594", "C 0.322 2.517 0.473", "C 0.197 1.729 -0.678", "F 1.300 -1.012 -1.903", "F -1.393 -1.760 -1.408", "O -0.558 -2.909 0.885", "O 1.797 -1.760 0.289", "O 2.159 0.253 2.046", "H -2.230 -0.398 0.389", "H -2.022 0.985 2.416", "H -0.383 2.872 2.493", "H 1.043 3.339 0.493", "H 0.827 1.955 -1.540", "H 1.524 -1.325 -0.902", "H -0.561 -3.871 0.763", "H -0.960 -2.544 0.067", "H 0.977 -2.230 0.602", "H 1.529 0.958 1.811", "H 3.033 0.664 1.954", "H 1.940 -1.004 0.920"], "intermediate 2": ["F -1.942 -0.756 1.700", "Si -2.032 0.919 1.164", "F -2.458 0.318 -0.480", "F -2.274 2.524 0.614", "C -0.160 0.930 0.682", "C 0.323 1.726 -0.376", "C 1.679 1.755 -0.731", "C 2.605 0.970 -0.033", "C 2.155 0.167 1.022", "C 0.799 0.157 1.368", "F -3.709 0.838 1.518", "F -1.727 1.450 2.767", "O -1.207 -1.560 -1.591", "O 1.030 -0.774 -2.586", "O -0.789 -2.828 0.574", "H -0.377 2.345 -0.943", "H 2.015 2.395 -1.552", "H 3.663 0.987 -0.307", "H 2.866 -0.450 1.579", "H 0.481 -0.475 2.200", "H 1.691 -1.483 -2.533", "H -1.696 -0.762 -1.194", "H -1.163 -2.087 1.114", "H -0.980 -2.153 -0.776", "H 0.155 -2.857 0.799", "H 1.373 -0.063 -2.011", "H -0.319 -1.235 -1.987"], "saddle 2": ["F -0.791 -2.372 -2.924", "Si -0.442 -1.029 -1.941", "F -0.319 -2.072 -0.570", "F 1.231 -1.243 -2.234", "C -0.053 0.655 -0.683", "C -0.912 0.843 0.428", "C -1.270 2.113 0.882", "C -0.762 3.248 0.234", "C 0.108 3.105 -0.854", "C 0.456 1.828 -1.295", "F -2.095 -0.810 -1.614", "F -0.547 0.019 -3.270", "O 1.363 -1.330 2.629", "O 2.068 -0.601 0.218", "O -1.010 -2.495 1.985", "H -1.305 -0.032 0.951", "H -1.938 2.226 1.739", "H -1.039 4.246 0.585", "H 0.515 3.991 -1.348", "H 1.149 1.729 -2.135", "H 1.016 -0.095 -0.277", "H 0.507 -1.815 2.500", "H 1.962 -1.966 3.050", "H 2.202 -1.381 -0.349", "H -1.062 -3.453 2.123", "H -0.862 -2.380 1.020", "H 1.832 -0.932 1.147"], "the products' complex": ["F -1.113 1.234 3.169", "Si -1.119 -0.384 2.922", "F 0.561 -0.410 3.108", "F -2.796 -0.345 2.747", "C -0.455 1.294 -1.559", "C 0.683 0.944 -2.295", "C 1.955 1.085 -1.728", "C 2.088 1.575 -0.422", "C 0.949 1.927 0.314", "C -0.321 1.787 -0.256", "F -1.279 -1.316 4.258", "F -2.570 -1.548 -0.338", "O 1.223 -1.711 0.120", "O -0.994 -1.074 1.410", "O -0.459 -2.380 -1.967", "H 0.578 0.559 -3.313", "H 2.844 0.811 -2.302", "H 3.081 1.686 0.022", "H 1.052 2.309 1.332", "H -1.210 2.057 0.319", "H -0.087 -1.276 1.034", "H 0.720 -1.967 -0.692", "H 1.674 -0.886 -0.123", "H -1.946 -1.327 0.442", "H -1.448 1.181 -2.001", "H -1.279 -2.087 -1.518", "H -0.330 -1.739 -2.684"], "intermediate 3": ["F -3.388 1.805 -0.501", "Si -2.286 0.559 -0.143", "F -3.083 0.357 1.349", "F -3.221 -0.602 -0.930", "C -0.851 -0.604 0.367", "C -0.321 -1.531 -0.551", "C 0.732 -2.389 -0.213", "C 1.293 -2.339 1.069", "C 0.775 -1.438 2.007", "C -0.285 -0.593 1.657", "F 1.371 2.240 0.865", "F -1.469 0.994 -1.621", "O 2.452 0.546 -0.415", "O -1.279 2.107 0.726", "O 1.005 0.718 -2.628", "H -0.731 -1.585 -1.563", "H 1.121 -3.094 -0.953", "H 2.120 -3.001 1.337", "H 1.198 -1.393 3.014", "H -0.671 0.098 2.410", "H -1.558 2.959 0.353", "H 2.271 -0.330 -0.031", "H 1.952 0.565 -1.285", "H 1.193 1.542 -3.103", "H 1.856 1.476 0.324", "H -0.289 2.111 0.733", "H 0.092 0.823 -2.276"]}, "run_times": ["search by a learned potential (OrbMol-v2) plus a model of solvation (27 atoms): 573 s on 32 vCPUs (AMD EPYC).", "convergence of saddles, with the descents to their ends, by B3LYP-D4 in C-PCM water, in PySCF, 5 runs (27 atoms): 672 to 986 s each on 8 vCPUs (AMD EPYC, Intel Xeon).", "relaxation of the lowest candidates by B3LYP-D4 in C-PCM water, in PySCF, 5 runs (27 atoms): 481 to 658 s each on 8 vCPUs (AMD EPYC, Intel Xeon).", "vibrations by B3LYP-D4 in C-PCM water, in PySCF, 9 runs (15 to 27 atoms): 190 to 1,310 s each on 16 vCPUs (AMD EPYC, Intel Xeon).", "def2-TZVPD single points in PySCF, in four functionals in SMD water, and in ωB97M-V also in C-PCM and a vacuum, 9 runs (27 atoms): 612 to 853 s each on 8 vCPUs (AMD EPYC, Intel Xeon).", "search by a learned potential (OrbMol-v2) plus a model of solvation, 3 runs (12 to 15 atoms): 26 to 333 s each on 16 vCPUs (AMD EPYC).", "relaxation of the lowest candidates by B3LYP-D4 in C-PCM water, in PySCF, 5 runs (2 to 15 atoms): 12 to 133 s each on 4 vCPUs (AMD EPYC, Intel Xeon).", "vibrations by B3LYP-D4 in C-PCM water, in PySCF, 4 runs (2 to 12 atoms): 7 to 189 s each on 4 vCPUs (AMD EPYC).", "search by a learned potential (OrbMol-v2) plus a model of solvation, 2 runs (2 to 5 atoms): 11 to 22 s each on 4 vCPUs (AMD EPYC, Intel Xeon).", "def2-TZVPD single points in PySCF, in four functionals in SMD water, and in ωB97M-V also in C-PCM and a vacuum, 5 runs (2 to 15 atoms): 11 to 288 s each on 4 vCPUs (AMD EPYC, Intel Xeon)."]}